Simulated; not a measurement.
{"material": "amorphous As₂₆Si₂₀S₅₄", "family": "chalcogenide glasses", "design": {"Ge": 0, "As": 26, "Sb": 0, "Si": 20, "Ga": 0, "chalcogens": {"S": 100}}, "nominal_atomic_percent": {"As": 26, "Si": 20, "S": 54.0}, "method": "A learned potential (a NEP fitted to r²SCAN-D3) cooled 16 melts of about 400 atoms from 1400 K at 0.5 K/ps in LAMMPS. The melts were cooled under 0.1 GPa, which was then released. The densities and neighbours are the potential's, at 300 K, over the 16 that stayed amorphous. The mean coordination counts an atom's neighbours, which lie within 1.18 times the sum of the covalent radii. The neighbours are counted in the same way. The rest are means over small cells, which the potential quenched faster. r²SCAN-D3 in the DFT code relaxed the atoms without spin, in a cell whose volume the potential had set, and HSE06 was run on the result. A gap lies between a cell's highest filled and lowest empty levels at Γ. The gap without tail states leaves about four orbitals per hundred atoms out of each band. The formation energy is from the elements' crystals, with no correction. The quench is many orders of magnitude faster than any real melt's, and the glass has no hydrogen or pores, so a deposited film may be denser or lighter. This composition may crystallise or unmix when it is really melted. In tests r²SCAN-D3 lowered the potential's resting cells by 20 to 75 meV/atom, so the potential's structures are approximate.", "check_against_measurements": {"summary": "This method's density was compared with 44 bulk chalcogenide glasses. It was 5% low on average and 12% low at worst, and a change between any two was off by 4.4% (root mean square). Between like glasses of one series it did no better than keeping the volume of an atom constant. The error follows the composition, for a reason that is unchecked. Ge–As–Se glasses with at most 25% Ge and at least 60% Se were 6 to 10% too light and GeS₂ 12%, while selenides with 33 to 40% Ge were within 2%, glasses with Ga within about 3%, and tellurides 0 to 5% too light. The number density is the same quantity over the known mean mass, so it has the same errors. No deposited film was compared, and nor was any gap, formation energy or coordination number.", "properties": {"density": {"bar": "met", "least_change_taken_as_resolved": "13%"}, "number density": {"bar": "met", "least_change_taken_as_resolved": "13%"}}}, "density_g_per_cm3": {"mean": 2.348, "standard_error": 0.012}, "atoms_per_nm3": {"mean": 33.348, "standard_error": 0.169}, "mean_coordination": {"mean": 2.67, "standard_error": 0.002}, "formation_energy_ev_per_atom": {"mean": -0.383, "standard_error": 0.009}, "r2scan_gap_ev": {"mean": 1.735, "standard_error": 0.188}, "r2scan_gap_without_tail_states_ev": {"mean": 2.383, "standard_error": 0.073}, "hse06_gap_ev": {"mean": 2.248, "standard_error": 0.19}, "hse06_gap_without_tail_states_ev": {"mean": 2.94, "standard_error": 0.076}, "each_glass_density_g_per_cm3": [2.34, 2.384, 2.362, 2.394, 2.326, 2.336, 2.385, 2.317, 2.343, 2.405, 2.276, 2.381, 2.391, 2.284, 2.4, 2.251], "neighbours": {"As": {"As": {"number": 1.924, "distance_angstrom": 2.504}, "Si": {"number": 0.004, "distance_angstrom": 2.482}, "S": {"number": 1.078, "distance_angstrom": 2.284}}, "Si": {"As": {"number": 0.005, "distance_angstrom": 2.482}, "Si": {"number": 0.041, "distance_angstrom": 2.6}, "S": {"number": 3.996, "distance_angstrom": 2.136}}, "S": {"As": {"number": 0.519, "distance_angstrom": 2.284}, "Si": {"number": 1.48, "distance_angstrom": 2.136}, "S": {"number": 0.001, "distance_angstrom": 2.123}}}, "small_cells": {"asked": 6, "relaxed": 6, "with_hse06": 6, "whose_relaxation_ended_early": 0, "with_crystalline_order": 0}, "run_times": ["a learned potential's quench at 0.5 K/ps in LAMMPS, 4 melts to a run, 4 runs (400 atoms): 6,950 to 7,787 s each on 4 vCPUs (AMD EPYC).", "a learned potential's quench of 6 small cells in LAMMPS (78 atoms): 305 s on 4 vCPUs (AMD EPYC).", "r²SCAN-D3 relaxation, 6 runs (77 to 82 atoms): 52 to 252 s each on 16 vCPUs (AMD EPYC).", "r²SCAN-D3 single point, 6 runs (77 to 82 atoms): 6 to 16 s each on 16 vCPUs (AMD EPYC, Intel Xeon).", "HSE06 single point, 6 runs (77 to 82 atoms): 18 to 36 s each on 16 vCPUs (AMD EPYC)."]}